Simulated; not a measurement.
{"series": "Ions by the loss of NHSiMe3 from SiMeₙ(NHSiMe3), in the gas", "what_changes": "the number of Me ligands, n", "about": "These values are gathered from the members' own records, and the series may have further members that aren't given here. A pair of members is compared in the methods that have both. The methods disagree on it if two put it in opposite orders, each by more than any stated margin, and it's otherwise too close to tell if one is within that margin. Signs are counted likewise. A percentage is null where the mean size is within the margin. Agreement between methods doesn't show that they're right.", "quantities": [{"quantity": "the threshold at 0 K of dissociative attachment, with the electron on what is lost, in eV", "methods_and_checks": ["A threshold is the least energy that an electron has to bring for the parts at rest, with no barrier or resonance calculated, and a negative one means that the step gives out energy. Single points in PySCF, in a triple-zeta basis with diffuse functions (quadruple zeta for CCSD(T)), on ωB97X-D3(BJ) structures, with a shared spin–orbit shift and, unless the value is vertical, zero-point energy. A member may never have been made. Each ion has the lowest form that any start reached. Other isomers weren't searched for, and may lie lower. Thresholds of attachment aren't checked against measurements."], "members": [{"member": "e⁻ + Si(NHSiMe3) → Si + NHSiMe3⁻", "ωB97M-V": 2.84, "PBE0-D3(BJ)": 2.91, "r²SCAN-D4": 2.83, "B2GP-PLYP-D3(BJ)": 2.84, "CCSD(T)": 2.71}, {"member": "e⁻ + SiMe2(NHSiMe3) → SiMe2 + NHSiMe3⁻", "ωB97M-V": 1.81, "PBE0-D3(BJ)": 2.17, "r²SCAN-D4": 2.18, "B2GP-PLYP-D3(BJ)": 2.03, "CCSD(T)": 1.84}, {"member": "e⁻ + SiMe3(NHSiMe3) → SiMe3 + NHSiMe3⁻", "ωB97M-V": 3.25, "PBE0-D3(BJ)": 3.11, "r²SCAN-D4": 2.98, "B2GP-PLYP-D3(BJ)": 3.18, "CCSD(T)": 3.12}], "agreement": {"margin": 0.05, "all methods": {"on_each_member's_sign": {"agree": 3, "disagree": 0}, "on_each_pair's_order": {"agree": 3, "disagree": 0}}, "PBE0-D3(BJ) against ωB97M-V": {"on_each_member's_sign": {"agree": 3, "disagree": 0}, "on_each_pair's_order": {"agree": 3, "disagree": 0}, "mean_difference": 0.0967, "mean_absolute_difference_as_percent_of_the_mean_size": 7.2, "mean_absolute_difference_in_changes_between_members_as_percent_of_their_mean_size": 34.7}, "r²SCAN-D4 against ωB97M-V": {"on_each_member's_sign": {"agree": 3, "disagree": 0}, "on_each_pair's_order": {"agree": 3, "disagree": 0}, "mean_difference": 0.03, "mean_absolute_difference_as_percent_of_the_mean_size": 8.2, "mean_absolute_difference_in_changes_between_members_as_percent_of_their_mean_size": 44.4}, "B2GP-PLYP-D3(BJ) against ωB97M-V": {"on_each_member's_sign": {"agree": 3, "disagree": 0}, "on_each_pair's_order": {"agree": 3, "disagree": 0}, "mean_difference": 0.05, "mean_absolute_difference_as_percent_of_the_mean_size": 3.7, "mean_absolute_difference_in_changes_between_members_as_percent_of_their_mean_size": 20.1}, "CCSD(T) against ωB97M-V": {"on_each_member's_sign": {"agree": 3, "disagree": 0}, "on_each_pair's_order": {"agree": 3, "disagree": 0}, "mean_difference": -0.0767, "mean_absolute_difference_as_percent_of_the_mean_size": 3.7, "mean_absolute_difference_in_changes_between_members_as_percent_of_their_mean_size": 11.1}}}, {"quantity": "the threshold at 0 K of dissociative ionisation, in eV", "methods_and_checks": ["A threshold is the least energy that an electron has to bring for the parts at rest, with no barrier or resonance calculated, and a negative one means that the step gives out energy. Single points in PySCF, in a triple-zeta basis with diffuse functions (quadruple zeta for CCSD(T)), on ωB97X-D3(BJ) structures, with a shared spin–orbit shift and, unless the value is vertical, zero-point energy. A member may never have been made. Each ion has the lowest form that any start reached. Other isomers weren't searched for, and may lie lower. The check that follows covers only the members that are marked as within it. On 16 measured thresholds of dissociative ionisation (of halomethanes, three hydrides and three carbonyls), ωB97M-V is off by a mean of 0.25 eV (2.1%), which passes the limit of 3% that was set beforehand, as do its trends."], "members": [{"member": "e⁻ + Si(NHSiMe3) → Si⁺ + NHSiMe3 + 2 e⁻", "ωB97M-V": 12.52, "PBE0-D3(BJ)": 12.75, "r²SCAN-D4": 12.78, "B2GP-PLYP-D3(BJ)": 12.62, "CCSD(T)": 12.71}, {"member": "e⁻ + SiMe2(NHSiMe3) → SiMe2⁺ + NHSiMe3 + 2 e⁻", "ωB97M-V": 11.34, "PBE0-D3(BJ)": 11.37, "r²SCAN-D4": 11.31, "B2GP-PLYP-D3(BJ)": 11.45, "CCSD(T)": 11.57}, {"member": "e⁻ + SiMe3(NHSiMe3) → SiMe3⁺ + NHSiMe3 + 2 e⁻", "ωB97M-V": 11.08, "PBE0-D3(BJ)": 10.99, "r²SCAN-D4": 10.92, "B2GP-PLYP-D3(BJ)": 11.12, "CCSD(T)": 11.27}], "agreement": {"margin": 0.05, "all methods": {"on_each_member's_sign": {"agree": 3, "disagree": 0}, "on_each_pair's_order": {"agree": 3, "disagree": 0}}, "PBE0-D3(BJ) against ωB97M-V": {"on_each_member's_sign": {"agree": 3, "disagree": 0}, "on_each_pair's_order": {"agree": 3, "disagree": 0}, "mean_difference": 0.0567, "mean_absolute_difference_as_percent_of_the_mean_size": 1.0, "mean_absolute_difference_in_changes_between_members_as_percent_of_their_mean_size": 22.2}, "r²SCAN-D4 against ωB97M-V": {"on_each_member's_sign": {"agree": 3, "disagree": 0}, "on_each_pair's_order": {"agree": 3, "disagree": 0}, "mean_difference": 0.0233, "mean_absolute_difference_as_percent_of_the_mean_size": 1.3, "mean_absolute_difference_in_changes_between_members_as_percent_of_their_mean_size": 29.2}, "B2GP-PLYP-D3(BJ) against ωB97M-V": {"on_each_member's_sign": {"agree": 3, "disagree": 0}, "on_each_pair's_order": {"agree": 3, "disagree": 0}, "mean_difference": 0.0833, "mean_absolute_difference_as_percent_of_the_mean_size": 0.7, "mean_absolute_difference_in_changes_between_members_as_percent_of_their_mean_size": 4.9}, "CCSD(T) against ωB97M-V": {"on_each_member's_sign": {"agree": 3, "disagree": 0}, "on_each_pair's_order": {"agree": 3, "disagree": 0}, "mean_difference": 0.203, "mean_absolute_difference_as_percent_of_the_mean_size": 1.7, "mean_absolute_difference_in_changes_between_members_as_percent_of_their_mean_size": 2.8}}}, {"quantity": "the threshold at 0 K of dissociative attachment, with the electron on what remains, in eV", "methods_and_checks": ["A threshold is the least energy that an electron has to bring for the parts at rest, with no barrier or resonance calculated, and a negative one means that the step gives out energy. Single points in PySCF, in a triple-zeta basis with diffuse functions (quadruple zeta for CCSD(T)), on ωB97X-D3(BJ) structures, with a shared spin–orbit shift and, unless the value is vertical, zero-point energy. A member may never have been made. Each ion has the lowest form that any start reached. Other isomers weren't searched for, and may lie lower. Thresholds of attachment aren't checked against measurements."], "members": [{"member": "e⁻ + Si(NHSiMe3) → Si⁻ + NHSiMe3", "ωB97M-V": 3.35, "PBE0-D3(BJ)": 3.11, "r²SCAN-D4": 2.96, "B2GP-PLYP-D3(BJ)": 3.37, "CCSD(T)": 3.19}, {"member": "e⁻ + SiMe2(NHSiMe3) → SiMe2⁻ + NHSiMe3", "ωB97M-V": 3.27, "PBE0-D3(BJ)": 3.26, "r²SCAN-D4": 3.17, "B2GP-PLYP-D3(BJ)": 3.4, "CCSD(T)": 3.28}, {"member": "e⁻ + SiMe3(NHSiMe3) → SiMe3⁻ + NHSiMe3", "ωB97M-V": 4.11, "PBE0-D3(BJ)": 4.04, "r²SCAN-D4": 3.94, "B2GP-PLYP-D3(BJ)": 4.19, "CCSD(T)": 4.1}], "agreement": {"margin": 0.05, "all methods": {"on_each_member's_sign": {"agree": 3, "disagree": 0}, "on_each_pair's_order": {"agree": 2, "disagree": 1}}, "PBE0-D3(BJ) against ωB97M-V": {"on_each_member's_sign": {"agree": 3, "disagree": 0}, "on_each_pair's_order": {"agree": 2, "disagree": 1}, "mean_difference": -0.107, "mean_absolute_difference_as_percent_of_the_mean_size": 3.0, "mean_absolute_difference_in_changes_between_members_as_percent_of_their_mean_size": 27.4}, "r²SCAN-D4 against ωB97M-V": {"on_each_member's_sign": {"agree": 3, "disagree": 0}, "on_each_pair's_order": {"agree": 2, "disagree": 1}, "mean_difference": -0.22, "mean_absolute_difference_as_percent_of_the_mean_size": 6.2, "mean_absolute_difference_in_changes_between_members_as_percent_of_their_mean_size": 34.5}, "B2GP-PLYP-D3(BJ) against ωB97M-V": {"on_each_member's_sign": {"agree": 3, "disagree": 0}, "on_each_pair's_order": {"agree": 2, "disagree": 0, "too_close_to_tell": 1}, "mean_difference": 0.0767, "mean_absolute_difference_as_percent_of_the_mean_size": 2.1, "mean_absolute_difference_in_changes_between_members_as_percent_of_their_mean_size": 13.1}, "CCSD(T) against ωB97M-V": {"on_each_member's_sign": {"agree": 3, "disagree": 0}, "on_each_pair's_order": {"agree": 2, "disagree": 1}, "mean_difference": -0.0533, "mean_absolute_difference_as_percent_of_the_mean_size": 1.7, "mean_absolute_difference_in_changes_between_members_as_percent_of_their_mean_size": 20.2}}}]}